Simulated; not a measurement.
{"formula": "BiBO3", "space_group": "R-3c", "property": "spin–orbit splittings at the band edges", "method": {"name": "r²SCAN with spin–orbit coupling", "program": "dft", "known_error": "In our tests on 11 semiconductors with no atom heavier than tellurium, r²SCAN's split-off energies were typically 5% under the measured ones (in Carrier and Wei, arXiv:cond-mat/0403409), while its gaps are usually too narrow, and its spin splittings have had only one test against measurement (Sakano et al., arXiv:1205.3005)."}, "notes": ["The bands, and so the gap, were made self-consistent with spin–orbit coupling, with no atom moved.", "The crystal has an inversion, which with time reversal keeps every level twofold, so no band's spins are split.", "The remaining notes are on the crystal's structure and ground state.", "With spin–orbit coupling a gap in r²SCAN is usually too narrow, so it needn't be nearer the real one than the gap without."], "caution": "The crystal's structure or ground state is in some doubt; see the notes after the results.", "values": {"r²SCAN_gap_without_the_coupling_eV": 3.01, "r²SCAN_gap_with_the_coupling_eV": 2.32, "valence_top_at": "Γ", "conduction_bottom_at": "Γ", "valence_spin_splitting_meV": 0, "valence_spin_splitting_coefficient_α_eV_Å": 0, "conduction_spin_splitting_meV": 0, "conduction_spin_splitting_coefficient_α_eV_Å": 0}, "structure": {"cell": {"a": 5.116, "c": 17.255}, "sites": [["Bi", "6b", 0, 0, 0], ["B", "6a", 0, 0, 0.25], ["O", "18e", 0.2696, 0, 0.25]], "relaxed_in": "r²SCAN", "starting_structure": "a calculated one from the Open Quantum Materials Database"}, "ground_state": {"method": "r²SCAN", "program": "dft", "energy_above_hull_meV_per_atom": 17, "magnetic_order": "none"}, "notes_on_the_results": {"notes": ["Without the coupling, neither edge is a threefold level that lies clear of the other bands, so no split-off energy is given.", "The remaining notes are on the crystal's structure and ground state.", "Another structure of this formula, a measured one (COD 7209481) in space group P2_1/c, lies 17 meV per atom below the crystal.", "Without spin–orbit coupling, a wide gap in r²SCAN of an oxide of Bi is typically within about 10% of the measured edge of absorption."]}, "run_times": {"this_property": ["r²SCAN+SOC single point with band energies (10 atoms, 108 k-points, with a search for the band edges over many further k-points): 8 s on 16 vCPUs (AMD EPYC)."]}}